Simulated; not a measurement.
{"formula": "Ba5Ga6O14", "space_group": "Cmc2_1", "property": "piezoelectric response", "method": {"name": "r²SCAN, from the Berry phases and stresses of strained cells, the Born charges and the vibrations at Γ, at 0 K", "program": "dft", "known_error": "In our tests of r²SCAN on three crystals like wurtzite, d₃₃ was 2 to 20% from the measured one, and a soft crystal's coefficients, or those whose electrons' and atoms' parts largely cancel, can be much further off."}, "notes": ["The coefficients are the independent ones of one domain, in Voigt's notation, with x along a and y in the plane of a and b. e is for a held strain, and d for a free crystal. Both change sign in the inverted crystal.", "The remaining notes are on the crystal's structure and ground state.", "The gap in r²SCAN is typically 20 to 30% too narrow, by our tests."], "caution": "Some of these results are doubtful; see the notes after them.", "values": {"largest_longitudinal_e_C_per_m2": null, "largest_longitudinal_d_pC_per_N": null, "largest_shear_d_pC_per_N": null, "size_of_hydrostatic_d_pC_per_N": null, "largest_longitudinal_g_mV_m_per_N": null, "largest_thickness_coupling_k2_percent": null, "largest_shear_thickness_coupling_k2_percent": null, "largest_clamped_film_e31f_C_per_m2": null, "largest_harvesting_figure_GPa": null, "e_C_per_m2": null, "d_pC_per_N": null}, "structure": {"cell": {"a": 12.083, "b": 11.72, "c": 11.445}, "sites": [["Ba", "4a", 0, 0.0113, 0], ["Ba", "8b", 0.1433, 0.3345, 0.0407], ["Ba", "8b", 0.1539, 0.3652, 0.4706], ["Ga", "4a", 0, 0.1987, 0.2796], ["Ga", "4a", 0, 0.4922, 0.7584], ["Ga", "8b", 0.1364, 0.1545, 0.7362], ["Ga", "8b", 0.2413, 0.0959, 0.2573], ["O", "4a", 0, 0.1615, 0.6653], ["O", "4a", 0, 0.1936, 0.1234], ["O", "4a", 0, 0.355, 0.3132], ["O", "4a", 0, 0.494, 0.5995], ["O", "8b", 0.128, 0.4428, 0.8367], ["O", "8b", 0.127, 0.1434, 0.3569], ["O", "8b", 0.1504, 0.151, 0.8935], ["O", "8b", 0.2056, 0.0261, 0.6616], ["O", "8b", 0.2183, 0.2764, 0.6709]], "relaxed_in": "r²SCAN", "starting_structure": "a calculated one from the Materials Project"}, "ground_state": {"method": "r²SCAN", "program": "dft", "energy_above_hull_meV_per_atom": 42, "magnetic_order": "none"}, "notes_on_the_results": {"notes": ["No reliable coefficients were found. With the atoms free, the lowest eigenvalue of the elastic constants, which counts a shear's constant twice, is −289.8 GPa. That rests on the vibration at 3 cm⁻¹, a small error in which would change it greatly, so the calculation can't tell whether the crystal is mechanically stable. The lowest eigenvalue belongs to the strain ε₆, with x along a and y in the plane of a and b. What the strained cells gave in r²SCAN follows. Those numbers are for a cell that is held in this shape, and don't count as results. Elastic constants, with the atoms free and no field: C₁₁ = 137, C₁₂ = 58.8, C₁₃ = 49.9, C₂₂ = 146, C₂₃ = 53.3, C₃₃ = 137, C₄₄ = 32.0, C₅₅ = 2.5 and C₆₆ = −145 GPa. Piezoelectric stress coefficients, with x along a and y in the plane of a and b: e₁₅ = −0.23, e₂₄ = −0.19, e₃₁ = −0.12, e₃₂ = −0.14 and e₃₃ = −0.20 C/m².", "The lowest vibration at Γ, at 3 cm⁻¹, is too near zero to tell whether the crystal would distort."]}, "run_times": {"this_property": ["r²SCAN DFPT Γ-point phonons, permittivity and Born charges with their ground state (50 atoms, 16 k-points, further k-points of its own for the field's response): 4.6 min on 16 vCPUs (AMD EPYC).", "r²SCAN single point with Berry-phase polarisation, 7 runs (50 atoms, 3×3×3 k-mesh): 47 to 70 s each on 4 vCPUs, summing to 6.6 min.", "Together these used 1.7 vCPU-hours."]}}